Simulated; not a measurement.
{"formula": "Y2Zn2In", "space_group": "Cmmm", "property": "relaxed structure and formation energy", "method": {"name": "r²SCAN", "program": "dft", "known_error": "On alloys and other crystals with few anions or none in our tests, it missed measured formation enthalpies by 0.05 eV per atom and volumes by 1.5% on average. Its competing phases and elements may have used any of our builds. Put on one zero, their energies agreed within 0.13 meV per atom in nine of ten, but about one magnetic run in fifty ended in another state."}, "notes": ["A learned potential took the relaxation's first steps, and DFT finished it. No distortion of lower symmetry was looked for, except any that an order of spins or orbitals brings, so the crystal may be unstable against one.", "The hull is built from a list of measured and predicted phases of these elements, in the same method. Most of those were relaxed by a learned potential and then loosely by DFT, which in a few left the potential's cell as it was.", "In our tests the cohesive energies of 22 transition metals missed by 0.4 eV per atom on average, and a compound carries its elements' errors in proportion.", "The states at the Fermi level are averaged over about 0.1 eV.", "The formation energy is relative to hcp Y (ferromagnetic in r²SCAN, unlike the real metal; the moments lower that metal by about 40 meV per Y atom), hcp Zn and tetragonal In."], "structure": {"cell": {"a": 4.366, "b": 14.084, "c": 3.667}, "sites": [["Y", "4i", 0, 0.1267, 0], ["Zn", "4j", 0, 0.2962, 0.5], ["In", "2c", 0.5, 0, 0.5]], "relaxed_in": "r²SCAN", "before_relaxation": {"source": "a calculated one from the Alexandria database", "space_group": "Cmmm", "cell": {"a": 4.408, "b": 14.25, "c": 3.642}, "sites": [["Y", "4i", 0, 0.1261, 0], ["Zn", "4j", 0, 0.2969, 0.5], ["In", "2c", 0.5, 0, 0.5]]}}, "values": {"formation_energy_eV_per_atom": -0.513, "energy_above_hull_meV_per_atom": 17, "cohesive_energy_eV_per_atom": 3.23, "band_gap_eV": 0.0, "states_at_fermi_level_per_eV_per_atom": 0.71, "unenhanced_sommerfeld_coefficient_mJ_per_K2_per_mol_of_atoms": 1.66, "density_g_per_cm3": 6.24, "volume_Å3_per_atom": 22.55, "magnetic_order": "none", "dimensions_of_bonding": 3, "is_polar": false, "nearest_neighbours_Å": {"Zn–Zn": 2.54, "Zn–In": 2.87, "Y–Zn": 3.01}, "neighbours": {"Y": "6 Zn (2 at 3.01 and 4 at 3.05 Å), 4 In at 3.36 Å and 3 Y (1 at 3.57 and 2 at 3.67 Å)", "Zn": "2 Zn at 2.54 Å (118° apart), 1 In at 2.87 Å and 6 Y (2 at 3.01 and 4 at 3.05 Å)", "In": "2 Zn at 2.87 Å (180° apart), 8 Y at 3.36 Å and 2 In at 3.67 Å [cuboctahedron]"}, "lowest_mixture_of_other_formulas": [{"formula": "YZn2", "space_group": "Imma", "share_of_atoms": 0.45, "formation_energy_eV_per_atom": -0.453, "structure_is_by_analogy": true}, {"formula": "YZnIn", "space_group": "P6_3mc", "share_of_atoms": 0.3, "formation_energy_eV_per_atom": -0.593, "structure_is_by_analogy": true}, {"formula": "Y3In2", "space_group": "I4/mcm", "share_of_atoms": 0.25, "formation_energy_eV_per_atom": -0.592, "structure_is_by_analogy": true}], "energy_above_that_mixture_meV_per_atom": 17}, "notes_on_the_results": {"notes": ["Another structure of this formula, one from OQMD in space group P4/mbm, lies 1 meV per atom below the crystal, which counts as a tie, and has nearly the same volume.", "The relaxed crystal is itself among the listed phases, one from Alexandria.", "No lower state came from starting with parallel or opposed spins. The first, coarse run had moments, which died in the relaxation."]}, "run_times": {"relaxation_and_ground_state": ["The learned potential PET-MAD, first guess at the structure, which DFT may not use (5 atoms): 13 s on 4 vCPUs (AMD EPYC).", "r²SCAN single point, 10 runs: from 6 s (5 atoms, 270 k-points, light settings) to 16 s (5 atoms, 270 k-points, spin-polarised, light settings) on 4 vCPUs (AMD EPYC), summing to 1.8 min.", "r²SCAN single point, 2 runs (10 atoms, 144 k-points, spin-polarised, light settings): 7 to 8 s each on 16 vCPUs (AMD EPYC).", "r²SCAN relaxation, 3 runs (5 atoms): from 11 s to 12 s (both of those: 336 k-points, spin-polarised, 6 steps) on 16 vCPUs (AMD EPYC), summing to 34 s.", "r²SCAN single point with band energies (5 atoms, 384 k-points, bands at 334 k-points): 11 s on 4 vCPUs (AMD EPYC).", "Together these used 22 vCPU-minutes."]}}